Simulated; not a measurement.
{"formula": "C18H16B2F8N4", "space_group": "P-1", "property": "electric field gradients and quadrupole couplings", "method": {"name": "r²SCAN+rVV10", "program": "dft", "known_error": "In our tests on 74 crystals, 83 quadrupole couplings of various elements lay typically 10% from the measured ones, and within 25% four times in five, though small ones can be far off."}, "notes": ["The gradients are for atoms at rest. Vzz is the tensor's principal value of largest size. A coupling is the size of eQVzz/h, for the isotope's tabulated quadrupole moment Q (Stone, IAEA, INDC(NDS)-0833, 2021). A site's number counts its element's sites in the structure's order.", "Our tests had no ²H, and no ¹⁴N in a molecule. Where water or a CH₃, NH₃ or NH₄ group turns, a measured coupling is an average, and can be far smaller.", "The remaining notes are on the crystal's structure and ground state.", "In a crystal of molecules, the gap in r²SCAN+rVV10 was typically 35 to 45% narrower than by G₀W₀ in our tests."], "caution": "Some of these results are doubtful; see the notes after them.", "structure": {"cell": {"a": 7.659, "b": 7.546, "c": 8.78, "alpha": 63.16, "beta": 83.04, "gamma": 84.67}, "sites": [["C", "2i", -0.0009, 0.2284, 0.0133], ["C", "2i", 0.0719, 0.5412, 0.684], ["C", "2i", 0.0958, 0.4698, 0.2303], ["C", "2i", 0.1344, 0.6257, 0.0624], ["C", "2i", 0.163, 0.2392, 0.9273], ["C", "2i", 0.1995, 0.3976, 0.7634], ["C", "2i", 0.2024, 0.1791, 0.4799], ["C", "2i", 0.3843, 0.3417, 0.2151], ["C", "2i", 0.4136, 0.4963, 0.0478], ["H", "2i", 0.0319, 0.8906, 0.8603], ["H", "2i", 0.1027, 0.6614, 0.5585], ["H", "2i", 0.1175, 0.0689, 0.484], ["H", "2i", 0.141, 0.249, 0.5585], ["H", "2i", 0.2656, 0.1272, 0.985], ["H", "2i", 0.3303, 0.4079, 0.6979], ["H", "2i", 0.3292, 0.1104, 0.5224], ["H", "2i", 0.4858, 0.2317, 0.2767], ["B", "2i", 0.3585, 0.8201, 0.3315], ["N", "2i", 0.2297, 0.3325, 0.3022], ["N", "2i", 0.2928, 0.6363, 0.9744], ["F", "2i", 0.1835, 0.896, 0.3024], ["F", "2i", 0.396, 0.8091, 0.4887], ["F", "2i", 0.3731, 0.6292, 0.3416], ["F", "2i", 0.4745, 0.9453, 0.2]], "relaxed_in": "r²SCAN+rVV10", "starting_structure": "a measured one from the Crystallography Open Database"}, "values": {"sites": {"C1": {"Vzz_1e21_V_per_m2": 3.32, "asymmetry": 0.33}, "C2": {"Vzz_1e21_V_per_m2": 2.79, "asymmetry": 0.48}, "C3": {"Vzz_1e21_V_per_m2": -2.97, "asymmetry": 0.15}, "C4": {"Vzz_1e21_V_per_m2": 2.38, "asymmetry": 0.95}, "C5": {"Vzz_1e21_V_per_m2": 3.77, "asymmetry": 0.18}, "C6": {"Vzz_1e21_V_per_m2": 4.13, "asymmetry": 0.15}, "C7": {"Vzz_1e21_V_per_m2": 4.48, "asymmetry": 0.2}, "C8": {"Vzz_1e21_V_per_m2": -3.68, "asymmetry": 0.96}, "C9": {"Vzz_1e21_V_per_m2": 2.2, "asymmetry": 0.28}, "H1": {"Vzz_1e21_V_per_m2": 2.88, "asymmetry": 0.03, "isotope": "2H", "quadrupole_coupling_size_MHz": 0.199, "highest_NQR_line_MHz": 0.151}, "H2": {"Vzz_1e21_V_per_m2": 2.8, "asymmetry": 0.08, "isotope": "2H", "quadrupole_coupling_size_MHz": 0.193, "highest_NQR_line_MHz": 0.149}, "H3": {"Vzz_1e21_V_per_m2": 2.81, "asymmetry": 0.09, "isotope": "2H", "quadrupole_coupling_size_MHz": 0.194, "highest_NQR_line_MHz": 0.15}, "H4": {"Vzz_1e21_V_per_m2": 2.75, "asymmetry": 0.09, "isotope": "2H", "quadrupole_coupling_size_MHz": 0.19, "highest_NQR_line_MHz": 0.147}, "H5": {"Vzz_1e21_V_per_m2": 2.74, "asymmetry": 0.03, "isotope": "2H", "quadrupole_coupling_size_MHz": 0.19, "highest_NQR_line_MHz": 0.144}, "H6": {"Vzz_1e21_V_per_m2": 2.72, "asymmetry": 0.03, "isotope": "2H", "quadrupole_coupling_size_MHz": 0.188, "highest_NQR_line_MHz": 0.142}, "H7": {"Vzz_1e21_V_per_m2": 2.73, "asymmetry": 0.12, "isotope": "2H", "quadrupole_coupling_size_MHz": 0.188, "highest_NQR_line_MHz": 0.147}, "H8": {"Vzz_1e21_V_per_m2": 2.75, "asymmetry": 0.08, "isotope": "2H", "quadrupole_coupling_size_MHz": 0.19, "highest_NQR_line_MHz": 0.146}, "B": {"Vzz_1e21_V_per_m2": -0.167, "asymmetry": 0.73, "Vzz_axis": "at 17° to its shortest bond (to F)", "isotope": "11B", "quadrupole_coupling_size_MHz": 0.164, "highest_NQR_line_MHz": 0.089}, "N1": {"Vzz_1e21_V_per_m2": -1.47, "asymmetry": 0.37, "isotope": "14N", "quadrupole_coupling_size_MHz": 0.724, "highest_NQR_line_MHz": 0.611}, "N2": {"Vzz_1e21_V_per_m2": -10.7, "asymmetry": 0.46, "isotope": "14N", "quadrupole_coupling_size_MHz": 5.29, "highest_NQR_line_MHz": 4.58}, "F1": {"Vzz_1e21_V_per_m2": 13.9, "asymmetry": 0.01}, "F2": {"Vzz_1e21_V_per_m2": 14.2, "asymmetry": 0.03}, "F3": {"Vzz_1e21_V_per_m2": 14.0, "asymmetry": 0.04}, "F4": {"Vzz_1e21_V_per_m2": 14.0, "asymmetry": 0.03}}}, "ground_state": {"method": "r²SCAN+rVV10", "program": "dft", "energy_above_hull_meV_per_atom": 208, "magnetic_order": "none"}, "notes_on_the_results": {"notes": ["By Löwdin's projections, B's p orbital along the axis of Vzz holds 0.52 electrons, and the two across it 0.51 each on average. These counts move charge from anions to cations, so they compare only between sites with like neighbours, and to about 0.03 electron. In our tests an imbalance of under 0.2 electron followed the gradient poorly.", "Where the asymmetry is near 1, Vzz's sign and axis say little.", "The remaining notes are on the crystal's structure and ground state.", "The crystal's relaxation moved far from the starting structure.", "Its volume ends 7% smaller than in the measured structure from which it began. The calculation leaves out thermal and zero-point expansion."]}, "run_times": {"this_property": ["r²SCAN+rVV10 single point with electric field gradients (48 atoms, 100 k-points): 23 s on 16 vCPUs (AMD EPYC).", "r²SCAN+rVV10 single point (48 atoms, 100 k-points): 37 s on 16 vCPUs (Intel Xeon).", "Together these used 16 vCPU-minutes."]}}